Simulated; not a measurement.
{"property": "capture of carriers at a defect's level", "host": "α-Al₂O₃", "formula": "Al2O3", "space_group": "R-3c", "defect": "an interstitial W", "symbol": "W_i", "level": "(-1/-2)", "series": ["Capture at the levels of W_i in α-Al₂O₃", "Capture at the (-1/-2) level of W_i in α-Al₂O₃, alone and with a neighbouring defect", "Capture at the (-1/-2) level of interstitials in α-Al₂O₃", "Capture at the (-1/-2) level of interstitial W, in several hosts"], "method": "Every value is calculated by DFT, and not measured, in our plane-wave PAW DFT code. Each is under its method's name: the screened hybrid HSE06; DD-r²SCAN, which is r²SCAN with a share of 1/ε∞ = 0.322 of unscreened exact exchange; the middle-range hybrid HISS; or plain r²SCAN, whose gap is too narrow. The cell has 190 sites, on r²SCAN's lattice, with one mean-value k-point and smooth cutoffs centred on 510 eV (HSE06 and HISS) and 540 eV (DD-r²SCAN and r²SCAN). Each charge's start came from a search of many sites, shapes and spins in r²SCAN and HSE06. HSE06 relaxed those starts. To find two states that a downhill path joins, one charge's structure is then given the other charge and relaxed. Each method relaxed both states at those spins, and followed each along the line through the minima, with closed shells kept unpolarised. Lower electronic states were searched for at both minima's structures, and not at the other points. The points take a looser SCF tolerance than the default, which moved a test's energy by under 0.2 meV. Where the carrier leaves its orbital on the defect, the difference of the two curves is extended as a straight line. Levels have Kumagai and Oba's correction (Phys. Rev. B 89, 195205), and count from that method's own band edges. The ions beyond the cell are added, as a second vibration that a point charge displaces, to the relaxation energies, Huang–Rhys factors, light, barriers and cross-sections. Cross-sections follow Alkauskas, Yan and Van de Walle (Phys. Rev. B 90, 075202), on each method's anharmonic curves. All take HSE06's electron–phonon coupling with the bands within 26 meV of the edge, uncorrected for the cell's charge, and a point charge's Sommerfeld factor at HSE06's harmonic mean mass. That analysis is by our own code. There is no spin–orbit coupling, dispersion term, vibrational entropy or narrowing of the gap by vibrations.", "lab_check": {"result": "This kind missed most of the marks that were set before it was compared with measurements. Only its levels passed. The figures are HSE06's, mostly for Si, Ge and GaN, and no gate oxide or silicon nitride was checked.", "levels": "Passed in HSE06 and DD-r²SCAN, and missed in the other two. 55 of 57 were found, and missed by 0.13 eV on average (10% of the gap), and by up to 0.67. DD-r²SCAN's missed by 0.13, HISS's by 0.18 and r²SCAN's by 0.28. Differences within a host missed by 0.14 eV, which is 90% of their mean size, though those over 0.2 eV had the right sign in 93% of pairs. The only three in oxides (Ga₂O₃ and ZnO) were all about 0.4 eV too shallow (34 to 71% of their depth). HSE06's gaps of GaN and AlN are 8% too narrow, and the other hybrids' 5 to 16% too wide. Oxides' gaps may be further off.", "relaxation_energies": "Missed. 20 were too large by 0.17 eV on average (53% of the measured mean), as an offset and not a factor, and the other hybrids' were larger still. In GaN about 0.07 eV of that comes from how the measured ones are defined. Changes within a host were good to 28%, and those over 0.1 eV had the right sign in 96% of pairs. Ten phonon energies were 37% too low, largely as they leave out the ions beyond the cell.", "light": "Missed. All 16 energies were too low, by 0.45 eV on average (17%; DD-r²SCAN's missed by 12% and HISS's by 11%) and by up to 1.3 in ZnO, though changes over 0.2 eV within a host all had the right sign. Ten widths in GaN were within 11% on average, but their order was unreliable.", "cross_sections": "Missed badly. 30 of 44 got a value. The 16 that release under three times their relaxation energy were off by a median factor of 10, and by up to 10⁵. The other 14 were off by a median factor of about 6,000, and by up to 10¹⁰ or more, nearly all too low, as were all 7 at attractive centres.", "barriers": "Missed. The cross-sections' own had a value for only 11, which missed by 0.02 eV on average, or as much as their size. Of the 16 classical barriers on the curves, 8 were under 0.1 eV, and the rest were 0.12 to 2.3 eV. So a high barrier or a small cross-section here doesn't show that the real capture is slow."}, "known_error": "A random sample, of 69 levels of 25 defects, was repeated in HSE06 in a cell about twice as large, at one k-point. In gaps over 2 eV the levels moved by 0.3% of the gap on average, the relaxation energies by 1.5% of their mean and the barriers by 5% of theirs. In narrower gaps those were 1.3%, 7% and 27%, the last mostly in a few cases. Cross-sections typically moved under twofold, but at worst by over 10⁵ (in Ge). By the later, fuller set of those repeats, about one in nine distances between the minima, and one in seven Huang–Rhys factors, moved by 10% or more. Searching 26 crossings in all coordinates changed their barriers by about 20% of their mean, and lowered 5 by over 0.1 eV. In a small cell, VASP's HSE06 repeated 172 sums of the two relaxation energies to 0.3% of their mean in the wider gaps, and to 0.5% in the narrower. In one more it ended in another electronic state, and was 55% higher. A barrier that rests on an extended curve is rough. Searching 47 defects again, with three times the random moves, found a state that was over 0.1 eV lower at 5 of their 154 stable charges (3%), all in oxides.", "definitions": "Q is the mass-weighted distance along the straight line from the higher charge's minimum (x = 0) to the lower's (x = 1). A charge's relaxation energy is its energy at the other's structure above its own minimum. Its phonon energy is from the cell's curvature along Q about that minimum, and its Huang–Rhys factor counts the phonons in its relaxation. A barrier on the curves is the least classical energy at which the two states meet, with the carrier at its band's edge. Tunnelling or a crossing off the line can make a real activation energy far lower, and a repulsive centre's field adds to it. Marcus's is (released − λ)²/4λ, for the mean relaxation energy λ, where the two are within twofold. A capture is inverted if it releases more than the final charge's relaxation energy. Light's energies are vertical ones, between the level and that band's edge. They're given where they lie in the gap and both charges keep the carrier on the defect, and don't show that it glows. A width is at half height, for a Gaussian. It takes one vibration along the line for all those in the cell, and so is narrower than they would give wherever soft and stiff ones both take part. A cross-section is for direct capture by many phonons alone, into one final structure, and is the coefficient over √(3kT/m), with the density-of-states mass. It leaves out capture through excited or hydrogen-like states, other vibrations, Auger capture and light, so a real one can be far larger. The carrier is taken to be in its band, though many oxides trap holes by themselves. A host's atom between the sites, with an empty site beside it, has sometimes just swung aside by about 1 Å, with its bonds whole. A small v is a vacancy.", "notes_with_values_in_HSE06_unless_they_name_another_method": ["Some of these results are doubtful; see the notes after them."], "band_gap_eV": {"HSE06": 8.11, "DD-r²SCAN": 10.15, "HISS": 9.45, "r²SCAN": 7.15}, "level_above_valence_band_eV": {"HSE06": 6.85, "DD-r²SCAN": 8.08, "HISS": 7.66, "r²SCAN": 6.12}, "distance_between_the_minima_u½Å": {"HSE06": 1.28, "DD-r²SCAN": 1.29, "HISS": 1.25, "r²SCAN": 1.34}, "longest_move_of_an_atom_Å": {"HSE06": 0.09, "DD-r²SCAN": 0.1, "HISS": 0.1, "r²SCAN": 0.09}, "part_of_each_relaxation_energy_from_ions_beyond_the_cell_eV": 0.39, "states": [{"charge": -1, "net_spin_μB": 1, "structure_in_HSE06": "One O lies between the sites, with 4 Al at 1.77 to 1.88 Å and 2 O at 2.10 to 2.24 Å. One W lies between the sites, with 5 O at 2.12 to 2.25 Å and 4 Al at 2.32 to 2.58 Å. A 4-fold site of O is empty, 1.37 Å from the O and 1.81 Å from the W. Those two atoms are 2.94 Å apart. Of the host's other atoms, these have drawn apart: Al–O from 1.86 to 2.45 Å and O–Al from 1.97 to 2.58 Å.", "relaxation_energy_eV": {"HSE06": 1.09, "DD-r²SCAN": 1.14, "HISS": 1.13, "r²SCAN": 1.08}, "phonon_energy_meV": {"HSE06": 60, "DD-r²SCAN": 62, "HISS": 63, "r²SCAN": 57}, "Huang_Rhys_factor": {"HSE06": 15.0, "DD-r²SCAN": 16.0, "HISS": 15.0, "r²SCAN": 16.0}}, {"charge": -2, "net_spin_μB": 0, "structure_in_HSE06": "One O lies between the sites, with 4 Al at 1.76 to 1.90 Å and 2 O at 2.09 to 2.22 Å. One W lies between the sites, with 5 O at 2.18 to 2.24 Å and 6 Al at 2.29 to 2.80 Å. A 4-fold site of O is empty, 1.42 Å from the O and 1.82 Å from the W. Those two atoms are 2.99 Å apart. Of the host's other atoms, these have drawn apart: Al–O from 1.86 to 2.47 Å and O–Al from 1.97 to 2.62 Å.", "relaxation_energy_eV": {"HSE06": 1.06, "DD-r²SCAN": 1.11, "HISS": 1.11, "r²SCAN": 1.06}, "phonon_energy_meV": {"HSE06": 58, "DD-r²SCAN": 60, "HISS": 61, "r²SCAN": 56}, "Huang_Rhys_factor": {"HSE06": 15.0, "DD-r²SCAN": 16.0, "HISS": 15.0, "r²SCAN": 16.0}}], "electron_capture": {"reaction": "W_i(-1) + e⁻ → W_i(-2)", "centre": "repulsive", "energy_released_eV": {"HSE06": 1.26, "DD-r²SCAN": 2.07, "HISS": 1.78, "r²SCAN": 1.03}, "barrier_on_the_curves_eV": {"HSE06": 0.01, "r²SCAN": 0.0}, "Marcus's_barrier_eV": {"HSE06": 0.01, "DD-r²SCAN": 0.2, "HISS": 0.1, "r²SCAN": 0.0}, "emitted_light_eV": {"HSE06": 0.2, "DD-r²SCAN": 0.95, "HISS": 0.68}, "its_width_at_0_K_eV": {"DD-r²SCAN": 0.69}, "absorbed_light_that_frees_the_carrier_eV": {"HSE06": 2.35, "DD-r²SCAN": 3.2, "HISS": 2.92, "r²SCAN": 2.11}, "direct_multiphonon_cross_section_at_300_K_cm²": {"HSE06": 6.8e-18, "DD-r²SCAN": 2.1e-19, "HISS": 1.1e-18, "r²SCAN": 8.4e-18}, "its_range_among_the_hybrids_in_decades": 1.5, "in_HSE06": {"coupling_eV_per_u½Å": 0.02, "coupling_taken_at": "W_i(-2)", "Sommerfeld_factor_at_300_K": 0.011, "coefficient_at_300_K_cm³_per_s": 1.3e-10, "cross_section_cm²": {"150 K": 1.8e-18, "450 K": 1.2e-17}, "its_activation_energy_near_300_K_eV": 0.04}}, "hole_capture": {"reaction": "W_i(-2) + h⁺ → W_i(-1)", "centre": "attractive", "energy_released_eV": {"HSE06": 6.85, "DD-r²SCAN": 8.08, "HISS": 7.66, "r²SCAN": 6.12}, "barrier_on_the_curves_eV": {"HSE06": "over 2.5", "DD-r²SCAN": "over 2.5", "HISS": "over 2.5", "r²SCAN": "over 2.5"}, "Marcus's_barrier_eV": {"HSE06": "over 2.5", "DD-r²SCAN": "over 2.5", "HISS": "over 2.5", "r²SCAN": "over 2.5"}, "emitted_light_eV": {"HSE06": 5.76, "DD-r²SCAN": 6.95, "HISS": 6.53, "r²SCAN": 5.04}, "its_width_at_0_K_eV": {"HSE06": 0.68, "DD-r²SCAN": 0.7, "HISS": 0.7, "r²SCAN": 0.67}, "absorbed_light_that_frees_the_carrier_eV": {"HSE06": 7.91, "DD-r²SCAN": 9.2, "HISS": 8.77}, "doubts_on_the_cross_section": "In HSE06 the capture releases over three times its relaxation energy, where one vibration gives far too little, and other routes usually take over. An attractive centre often captures much faster through its hydrogen-like states.", "direct_multiphonon_cross_section_at_300_K_cm²": {"HSE06": "under 1e-24", "DD-r²SCAN": "under 1e-24", "HISS": "under 1e-24", "r²SCAN": "under 1e-24"}, "in_HSE06": {"coupling_eV_per_u½Å": 0.026, "coupling_taken_at": "W_i(-1)", "Sommerfeld_factor_at_300_K": 31.0}}, "agreement_between_methods": {"the_level_lies": {"in the gap's upper half": "HSE06, DD-r²SCAN, HISS and r²SCAN"}, "the_lower_barrier_on_the_curves_is": {"the electron's": "HSE06, DD-r²SCAN, HISS and r²SCAN"}, "the_electron's_capture_is": {"inverted": "HSE06, DD-r²SCAN and HISS", "not inverted": "r²SCAN"}, "the_hole's_capture_is": {"inverted": "HSE06, DD-r²SCAN, HISS and r²SCAN"}, "range_of_λ_among_the_hybrids_as_percent_of_its_mean": 4}, "atoms_in_HSE06": {"orbital_that_takes_the_carrier": "By Löwdin's projections at x = 0.5 and one k-point, which can make like atoms differ, it has 79% on W1 (mostly d), and 0% on the half of the atoms that is furthest from the defect.", "bonds_and_near_distances_that_change_most_Å_from_-1_to_-2": ["Al5–O10 2.112 → 2.217", "O4–W1 2.136 → 2.212", "Al5–O9 2.007 → 2.073", "Al6–O8 2.019 → 2.079", "O3–W1 2.121 → 2.179", "Al7–O11 1.994 → 2.050"], "columns": "atom | place at x = 0, in Å from the defect's middle | move to x = 1, in Å | moments at x = 0 and 1, in μB | Bader charges likewise", "nearest_atoms": ["O1 | 0.06 -0.81 -1.14 | -0.01 -0.03 -0.04 | 0.01 0.00 | -1.77 -1.79", "W1 | -0.43 1.02 1.10 | -0.02 0.01 -0.01 | 0.71 0.00 | -0.62 -1.17", "Al1 | -0.46 -1.42 0.43 | -0.02 0.04 -0.03 | 0.00 0.00 | 2.41 2.37", "Al2 | -0.56 0.91 -1.21 | 0.02 -0.01 0.03 | 0.02 0.00 | 2.48 2.45", "Al3 | -0.42 -1.54 -2.81 | 0.01 0.00 -0.01 | 0.00 0.00 | 2.59 2.59", "Al4 | 1.85 -0.27 -1.36 | -0.01 0.03 0.06 | 0.01 0.00 | 2.58 2.58", "Al5 | 1.79 -0.27 1.41 | -0.08 0.00 0.04 | 0.01 0.00 | 2.47 2.41", "O2 | 1.42 -1.84 -2.37 | 0.02 0.00 0.00 | 0.00 0.00 | -1.72 -1.72", "O3 | 1.30 1.34 2.28 | 0.02 0.03 0.02 | 0.04 0.00 | -1.67 -1.70", "O4 | -1.49 -0.23 2.48 | -0.03 -0.04 0.06 | 0.03 0.00 | -1.64 -1.66", "O5 | 0.28 2.78 0.13 | 0.00 0.05 -0.01 | 0.03 0.00 | -1.65 -1.67", "O6 | -2.34 1.05 0.07 | -0.06 0.00 -0.03 | 0.03 0.00 | -1.66 -1.68", "O7 | -1.58 0.01 -2.43 | 0.00 0.01 0.00 | 0.00 0.00 | -1.72 -1.72", "O8 | -1.50 2.62 2.27 | 0.00 0.01 -0.02 | 0.01 0.00 | -1.68 -1.69", "Al6 | -0.65 1.19 3.41 | 0.04 -0.05 -0.03 | 0.02 0.00 | 2.54 2.54", "O9 | 2.53 -1.48 0.00 | 0.00 -0.01 0.00 | 0.00 0.00 | -1.75 -1.75", "O10 | 2.60 1.06 -0.02 | 0.05 0.02 -0.02 | 0.01 0.00 | -1.74 -1.75", "Al7 | -2.99 -0.24 1.38 | 0.04 0.01 0.01 | 0.01 0.00 | 2.59 2.59", "O11 | -4.45 -0.22 0.03 | -0.02 -0.01 -0.01 | 0.00 0.00 | -1.72 -1.72"]}, "curves_in_HSE06": {"columns": "x | Q in u½Å | the cell's energy in eV above its own minimum, of W_i(-1) | of W_i(-2). Brackets mark a point that the curve leaves out, as one charge's electrons are changing their state there or before it, and a dash one that wasn't obtained.", "points": ["-1.91 | -2.45 | 2.600 | (5.222)", "-1.40 | -1.80 | 1.401 | (3.773)", "-0.92 | -1.18 | 0.602 | 2.463", "-0.45 | -0.57 | 0.142 | 1.404", "0.00 | 0.00 | 0.000 | 0.670", "0.25 | 0.32 | 0.044 | 0.377", "0.50 | 0.64 | 0.174 | 0.167", "0.75 | 0.96 | 0.391 | 0.042", "1.00 | 1.28 | 0.693 | 0.000", "1.46 | 1.87 | 1.462 | 0.139", "1.95 | 2.50 | 2.595 | 0.599", "2.45 | 3.15 | 4.076 | 1.398", "2.98 | 3.83 | 5.979 | 2.598"]}, "host_crystal": {"primitive_cell_Å": ["-4.7596 0.0000 0.0000", "2.3798 -4.1219 0.0000", "-2.3798 1.3740 4.3321"], "supercell_matrix": [[-2, -3, -1], [0, 2, -1], [3, 0, -1]], "nearest_image_Å": 12.7, "means_over_directions_in_r²SCAN": {"optical_permittivity": 3.1, "static_permittivity": 10.1, "mean_longitudinal_optical_phonon_meV": 108}, "masses_of_one_band_and_valley_in_HSE06": {"electron": {"density_of_states": 0.38, "harmonic_mean": 0.38}, "hole": {"density_of_states": 2.1, "harmonic_mean": 0.9}}}, "notes_on_the_results": {"notes_with_values_in_HSE06_unless_they_name_another_method": ["W_i(-1) is never the lowest charge (a negative U), by at least 0.27 eV: 0 and -2 are equal at 7.12 eV from the valence band's edge."]}, "run_times": ["HSE06 relaxation and search for lower electronic states in our DFT code, 3 runs (191 atoms): 22 to 28 s each on one H100.", "HSE06 in our DFT code: both charges' relaxations, the points of both curves, and the searches for lower electronic states (191 atoms): 148 s on one H100.", "HSE06 relaxation of the perfect supercell, and band edges in the primitive cell, in our DFT code (190 atoms): 22 s on one H200.", "HSE06 electron–phonon couplings with the band edges in our DFT code (191 atoms): 111 s on one H100.", "DD-r²SCAN in our DFT code: both charges' relaxations, the points of both curves, and the searches for lower electronic states (191 atoms): 207 s on one H100.", "DD-r²SCAN relaxation of the perfect supercell, and band edges in the primitive cell, in our DFT code (190 atoms): 14 s on one H200.", "HISS in our DFT code: both charges' relaxations, the points of both curves, and the searches for lower electronic states (191 atoms): 197 s on one H100.", "HISS relaxation of the perfect supercell, and band edges in the primitive cell, in our DFT code (190 atoms): 28 s on one H200.", "r²SCAN in our DFT code: both charges' relaxations, the points of both curves, and the searches for lower electronic states (191 atoms): 653 s on 32 vCPUs (AMD EPYC 9755).", "r²SCAN relaxation of the perfect supercell, and band edges in the primitive cell, in our DFT code (190 atoms): 12 s on 32 vCPUs (AMD EPYC)."]}